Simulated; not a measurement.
{"formula": "MgCN2", "space_group": "P6_3/mmc", "property": "surface energy and band edges", "of": {"face": "(1 0 -1 2)", "termination": "N, with C at 0.63 Å beneath it as cut"}, "method": {"name": "r²SCAN on a slab, with HSE06 for the band edges that are marked so", "program": "dft", "known_error": "In our tests on ten faces, ionisation energies were on average 0.4 eV off in HSE06 and 0.8 in r²SCAN, and up to 1.1 and 1.7 too low (MgO), and seven faces' affinities 0.3 and 0.4 eV off on average, and up to 0.9 and 1.2; the surface energy is untested."}, "notes": ["The band edges are the crystal's own, and leave out the face's states in the gap.", "The cut breaks 16.7 Mg–N (2.20 Å) bonds per nm², for the two new faces together.", "The slab is bare and stoichiometric. A learned potential (PET-OMat) chose its cut and starting positions, from which r²SCAN relaxed it, with its middle held. A reconstruction may have been missed.", "The remaining notes are on the crystal's structure and ground state.", "The gap in r²SCAN is typically 20 to 30% too narrow, by our tests."], "values": {"surface_energy_J_per_m2": 0.95, "ionisation_energy_eV": 6.19, "electron_affinity_eV": 2.01, "ionisation_energy_hse06_eV": 6.69, "electron_affinity_hse06_eV": 1.72, "gap_at_face_eV": 3.28, "filled_surface_states_above_valence_top_eV": 0.9, "tensile_surface_stress_averaged_over_directions_N_per_m": -0.8, "outer_atoms_move_out_from_slab_middle_A": {"N": -0.3}}, "structure": {"cell": {"a": 3.263, "c": 9.421}, "sites": [["Mg", "2a", 0, 0, 0], ["C", "2c", "1/3", "2/3", 0.25], ["N", "4f", "1/3", "2/3", 0.1202]], "relaxed_in": "r²SCAN", "starting_structure": "a calculated one from the Alexandria database", "slab": {"atoms": 64, "thickness_A": 19.4, "surface_cell": {"a": 3.26, "b": 10.99, "gamma": 90.0}}}, "ground_state": {"method": "r²SCAN", "program": "dft", "energy_above_hull_meV_per_atom": 0, "magnetic_order": "none"}, "run_times": {"this_property": ["The learned potential PET-OMat, first guess at the structure, which DFT may not use (8 atoms): 13 s on 4 vCPUs (AMD EPYC).", "The learned potential PET-OMat, screening and relaxations of candidate slabs, 3 runs (at most 128 atoms): from 2.0 min (1 face) to 12 min (13 faces) on 16 vCPUs (AMD EPYC), summing to 18 min.", "r²SCAN relaxation in a fixed cell, 6 runs (cell with vacuum): from 11 s (32 atoms, 10 k-points, 4 steps) to 31 s (96 atoms, 6 k-points, 5 steps) on 16 vCPUs, summing to 1.8 min.", "r²SCAN single point, 6 runs: from 6 s (8 atoms, 189 k-points) to 21 s (40 atoms, 8 k-points, cell with vacuum) on 4 vCPUs (AMD EPYC), summing to 76 s.", "r²SCAN single point, 6 runs (cell with vacuum): from 10 s (48 atoms, 21 k-points) to 32 s (96 atoms, 12 k-points) on 16 vCPUs (AMD EPYC), summing to 1.7 min.", "r²SCAN single point with band energies, 3 runs (cell with vacuum): from 18 s (48 atoms, 21 k-points, bands at 23 k-points) to 64 s (96 atoms, 12 k-points, bands at 17 k-points) on 16 vCPUs (AMD EPYC), summing to 2.0 min.", "r²SCAN single point with band energies, 2 runs (8 atoms, bands at 1 k-point): 5 s (72 k-points) and 5 s (147 k-points) on 4 vCPUs (AMD EPYC).", "HSE06 single point (8 atoms, 72 k-points): 6 s on 16 vCPUs (AMD EPYC).", "HSE06 single point, 3 runs (cell with vacuum): from 26 s (32 atoms, 8 k-points) to 58 s (64 atoms, 4 k-points) on 16 vCPUs (AMD EPYC), summing to 2.2 min.", "Together these used 7.0 vCPU-hours.", "These runs were for 3 cuts of its faces together."]}}